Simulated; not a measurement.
{"formula": "Ag3Sn2Ge3P6", "space_group": "I-43m", "property": "relaxed structure and formation energy", "method": {"name": "r²SCAN", "program": "dft", "known_error": "On compounds other than oxides and halides in our tests, it missed measured formation enthalpies by 0.06 eV per atom and volumes by 1.6% on average. Its competing phases and elements may have used one too. Put on one zero, their energies agreed within 0.13 meV per atom in nine of ten, but about one magnetic run in fifty ended in another state."}, "notes": ["A learned potential took the relaxation's first steps, and DFT finished it. No distortion of lower symmetry was looked for, except any that an order of spins or orbitals brings, so the crystal may be unstable against one.", "The values with spin–orbit coupling rest on a further run, with no atom moved. All the others leave it out.", "The hull is built from a list of measured and predicted phases of these elements, in the same method. Most of those were relaxed by a learned potential and then loosely by DFT, which in a few left the potential's cell as it was.", "In our tests the cohesive energies of 22 transition metals missed by 0.4 eV per atom on average, and a compound carries its elements' errors in proportion.", "Our list of phases has no other structure of this formula, so none was compared."], "caution": "Some of these results are doubtful; see the notes after them.", "values": {"formation_energy_eV_per_atom": -0.071, "energy_above_hull_meV_per_atom": 0, "cohesive_energy_eV_per_atom": 3.43, "band_gap_eV": 0.33, "gap_is_direct": false, "least_direct_gap_eV": 0.35, "density_g_per_cm3": 5.47, "volume_Å3_per_atom": 20.92, "magnetic_order": "none", "formation_energy_with_spin_orbit_eV_per_atom": -0.069, "band_gap_with_spin_orbit_eV": 0.32, "least_direct_gap_with_spin_orbit_eV": 0.34, "dimensions_of_bonding": 3, "is_polar": false, "nearest_neighbours_Å": {"Ge–P": 2.34, "Ag–P": 2.6, "Sn–P": 2.62}, "neighbours": {"Ag": "2 P at 2.60 Å (92° apart), 4 Ag at 2.89 Å and 2 Sn at 3.08 Å", "Sn": "3 P at 2.62 Å and 3 Ag at 3.08 Å", "Ge": "4 P at 2.34 Å [GeP₄ tetrahedron]", "P": "2 Ge at 2.34 Å (106° apart), 1 Ag at 2.60 Å and 1 Sn at 2.62 Å"}, "shortest_distances_of_other_pairs_Å": {"Ge–Ge": 3.73, "Sn–Ge": 3.81}, "lowest_mixture_of_other_formulas": [{"formula": "Ag3SnP7", "space_group": "P2_1/m", "share_of_atoms": 0.673, "formation_energy_eV_per_atom": -0.088, "structure_is_from": "the Materials Project"}, {"formula": "Ge", "share_of_atoms": 0.214}, {"formula": "Sn", "share_of_atoms": 0.082}, {"formula": "Ag", "share_of_atoms": 0.031}], "energy_above_that_mixture_meV_per_atom": -12}, "measured": ["Measured at an unlisted temperature: a = 10.430 Å (Solid Compound of Transition Elements, Int. Conference Stuttgart 1979, page 101, 1979; COD 1510005). The relaxed volume is 3.2% larger. In the measured cell, the relaxed fractional coordinates put every atom within 0.05 Å of its measured place.", "Measured: volume 20.26 Å³/atom (diffraction)."], "structure": {"cell": {"a": 10.541}, "sites": [["Ag", "12e", 0.1941, 0, 0], ["Sn", "8c", 0.2064, 0.2064, 0.2064], ["Ge", "12d", 0.25, 0.5, 0], ["P", "24g", 0.1253, 0.1253, 0.6341]], "relaxed_in": "r²SCAN", "before_relaxation": {"source": "a measured one from the Crystallography Open Database", "space_group": "I-43m", "cell": {"a": 10.43}, "sites": [["Ag", "12e", 0.195, 0, 0], ["Sn", "8c", 0.2072, 0.2072, 0.2072], ["Ge", "12d", 0.25, 0.5, 0], ["P", "24g", 0.1274, 0.1274, 0.6376]]}}, "notes_on_the_results": {"notes": ["With a gap as narrow as this crystal's, r²SCAN can put the wrong valley lowest, as it does in Ge.", "Through its 3 P, Sn shares corners with 6 Ge. Through its 4 P, Ge shares corners with 4 Sn and 4 Ge (Ge–P–Ge 106°). That count leaves out Ag.", "The formation energy is relative to fcc Ag, grey Sn, diamond Ge and black P (measured enthalpies usually start from red P or else from white P, which lies higher).", "The relaxed crystal is itself among the listed phases, one from the Materials Project, and the Materials Project or the COD lists a sample in its space group.", "No moments survive from a start with parallel spins.", "The band gap is indirect, from a point near k = (0.72, 0.22, 0.17) to a point near k = (0.71, 0, 0). At their nearest, the two edges' k-points lie 0.17 Å⁻¹ apart. The least direct gap lies at a point near k = (0.69, 0.02, 0). Here k is in the reciprocal axes of the conventional cell.", "Spin–orbit coupling changes the gap by at most a third, and on average narrows the direct gaps by under a third of the least one, so the bands are taken not to be inverted by it. Its band edges weren't searched for again with spin–orbit coupling, so its gap with that may be too wide.", "In r²SCAN, a gap as narrow as this crystal's is often half the real one, or less."]}, "run_times": {"relaxation_and_ground_state": ["r²SCAN single point, 3 runs (28 atoms): from 13 s (3×3×3 k-mesh) to 33 s (3×3×3 k-mesh, spin-polarised) on 4 vCPUs (AMD EPYC), summing to 70 s.", "r²SCAN relaxation (28 atoms, 32 k-points, 5 steps): 18 s on 16 vCPUs (AMD EPYC).", "r²SCAN single point with band energies, 4 runs (28 atoms, 4×4×4 k-mesh): from 13 s (bands at 8 k-points) to 21 s (bands at 20 k-points) on 16 vCPUs (AMD EPYC), summing to 67 s.", "r²SCAN+SOC single point with band energies (28 atoms, 3×3×3 k-mesh, bands at 9 k-points): 32 s on 16 vCPUs (AMD EPYC).", "Together these used 36 vCPU-minutes."]}}